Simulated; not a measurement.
{"formula": "Ba3Sr4(BO3)3F5", "space_group": "P6_3mc", "property": "piezoelectric response", "method": {"name": "r²SCAN, from the Berry phases and stresses of strained cells, the Born charges and the vibrations at Γ, at 0 K", "program": "dft", "known_error": "In our tests of r²SCAN on three crystals like wurtzite, d₃₃ was 2 to 20% from the measured one, and a soft crystal's coefficients, or those whose electrons' and atoms' parts largely cancel, can be much further off."}, "notes": ["The remaining notes are on the crystal's structure and ground state.", "The gap in r²SCAN is typically 20 to 30% too narrow, by our tests."], "caution": "Some of these results are doubtful; see the notes after them.", "values": {"largest_longitudinal_e_C_per_m2": null, "largest_longitudinal_d_pC_per_N": null, "largest_shear_d_pC_per_N": null, "size_of_hydrostatic_d_pC_per_N": null, "largest_longitudinal_g_mV_m_per_N": null, "largest_thickness_coupling_k2_percent": null, "largest_shear_thickness_coupling_k2_percent": null, "largest_clamped_film_e31f_C_per_m2": null, "largest_harvesting_figure_GPa": null, "e_C_per_m2": null, "d_pC_per_N": null}, "structure": {"cell": {"a": 10.732, "c": 7.048}, "sites": [["Ba", "6c", 0.1409, 0.8591, 0], ["Sr", "2b", "1/3", "2/3", 0.2306], ["Sr", "6c", 0.4642, 0.5358, 0.6581], ["B", "6c", 0.1889, 0.8111, 0.4383], ["O", "6c", 0.1657, 0.8343, 0.6241], ["O", "12d", 0.0906, 0.402, 0.3444], ["F", "2a", 0, 0, 0.3993], ["F", "2b", "1/3", "2/3", 0.579], ["F", "6c", 0.4223, 0.5777, -0.0169]], "relaxed_in": "r²SCAN", "starting_structure": "a measured one from the Crystallography Open Database"}, "ground_state": {"method": "r²SCAN", "program": "dft", "energy_above_hull_meV_per_atom": 0, "magnetic_order": "none"}, "notes_on_the_results": {"notes": ["No reliable coefficients were found. A vibration at Γ is imaginary, at 93i cm⁻¹, so in r²SCAN the crystal would distort, unless zero-point motion or heat holds it. The response to a strain is given only at a minimum. That vibration's kinetic energy is 73% F and 21% O. Moving the atoms along the vibration at 93i cm⁻¹ would lower the space group to P6_3.", "The remaining notes are on the crystal's structure and ground state.", "The crystal's relaxation moved far from the starting structure."]}, "run_times": {"this_property": ["r²SCAN DFPT Γ-point phonons, permittivity and Born charges with their ground state (48 atoms, 36 k-points, further k-points of its own for the field's response): 7.5 min on 16 vCPUs (AMD EPYC)."]}}